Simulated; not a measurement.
{"formula": "Cs3Cr2I9", "space_group": "P6_3/mmc", "property": "relaxed structure and formation energy", "method": {"name": "r²SCAN+U+rVV10 (U = 1 eV on Cr)", "program": "our DFT code", "known_error": "On oxides and halides with a U in our tests, it missed measured formation enthalpies by 0.03 eV per atom and volumes by 2% on average. Its competing phases and elements may have used any of our builds. Put on one zero, their energies agreed within 0.13 meV per atom in nine of ten, but about one magnetic run in fifty ended in another state."}, "notes": ["The values with spin–orbit coupling rest on a further run, with no atom moved and the spins started along c. All the others leave it out. In our tests on six compounds, our DFT code and VASP differed by 0.01 eV per atom on average in the coupling's effect on the formation energy.", "The hull is built from a list of measured and predicted phases of these elements, in the same method. Most of those were relaxed by a learned potential and then loosely by DFT, which in a few left the potential's cell as it was.", "The energies of the metals with a U, and of O₂, F₂ and Cl₂, each have a shift that is fitted to measured formation enthalpies.", "A label such as Cs1 counts that element's sites, in the structure's order.", "The formation energy is relative to bcc Cs, Cr's fitted energy and solid I₂.", "Its gap is called direct or indirect in the zone of the magnetic cell, which is twice as large as the crystal's primitive cell and folds its bands.", "In our tests on five chlorides and bromides, the gap in r²SCAN with a U was up to 1.5 eV too narrow.", "With spin–orbit coupling a gap in r²SCAN+U+rVV10 is usually too narrow, so it needn't be nearer the real one than the gap without.", "r²SCAN+U+rVV10 can choose the wrong magnetic order, or give one to a crystal that really has none."], "caution": "Some of these results are doubtful; see the notes after them.", "values": {"formation_energy_eV_per_atom": -1.123, "energy_above_hull_meV_per_atom": 0, "band_gap_eV": 1.1, "gap_is_direct": false, "least_direct_gap_eV": 1.19, "density_g_per_cm3": 4.86, "volume_Å3_per_atom": 40.18, "magnetic_order": "antiferromagnetic", "kind_of_order_is_decided_in_this_method": true, "net_moment_μB_per_formula_unit": 0.0, "formation_energy_with_spin_orbit_eV_per_atom": -1.11, "band_gap_with_spin_orbit_eV": 0.95, "dimensions_of_bonding": 3, "is_polar": false, "nearest_neighbours_Å": {"Cr–I": 2.69, "Cs–I": 3.96}, "neighbours": {"Cs1": "12 I (6 at 4.02 and 6 at 4.04 Å) [CsI₁₂ anticuboctahedron]", "Cs2": "12 I (3 at 3.96, 6 at 4.03 and 3 at 4.32 Å) [CsI₁₂ cuboctahedron]", "Cr": "6 I (3 at 2.69 and 3 at 2.83 Å) [CrI₆ octahedron, angles 84 to 93°]", "I1": "2 Cr at 2.83 Å (78° apart) and 4 Cs (2 at 4.02 and 2 at 4.32 Å)", "I2": "1 Cr at 2.69 Å and 4 Cs (1 at 3.96, 2 at 4.03 and 1 at 4.04 Å)"}, "shortest_distances_of_other_pairs_Å": {"Cr–Cr": 3.56}, "lowest_mixture_of_other_formulas": [{"formula": "CrI3", "space_group": "P3_112", "share_of_atoms": 0.571, "formation_energy_eV_per_atom": -0.566, "structure_is_from": "the Materials Project"}, {"formula": "CsI", "space_group": "Pm-3m", "share_of_atoms": 0.429, "formation_energy_eV_per_atom": -1.802, "structure_is_from": "the Materials Project"}], "energy_above_that_mixture_meV_per_atom": -27}, "measured": ["Measured at an unlisted temperature: a = 8.044 Å and c = 20.150 Å (Leuenberger et al., Journal of Solid State Chemistry 64, 90, 1986; COD 1530275). The relaxed volume is 0.4% smaller. In the measured cell, the relaxed fractional coordinates put every atom within 0.19 Å of its measured place. One Cr atom's nearest Cr in the measured crystal lies at 3.19 Å, and in the relaxed one those two lie 3.57 Å apart. Either the calculation or the measurement may be at fault, since published coordinates are often much less sure than the cell.", "Measured: volume 40.33 Å³/atom (diffraction)."], "structure": {"cell": {"a": 8.03, "c": 20.145}, "sites": [["Cs", "2b", 0, 0, 0.25], ["Cs", "4f", "1/3", "2/3", 0.0734], ["Cr", "4f", "1/3", "2/3", 0.6615], ["I", "6h", 0.5089, 0.0178, 0.25], ["I", "12k", 0.1713, 0.3426, 0.5882]], "relaxed_in": "r²SCAN+U+rVV10 (U = 1 eV on Cr)", "before_relaxation": {"source": "a measured one from the Crystallography Open Database", "space_group": "P6_3/mmc", "cell": {"a": 8.044, "c": 20.15}, "sites": [["Cs", "2b", 0, 0, 0.25], ["Cs", "4f", "1/3", "2/3", 0.0704], ["Cr", "4f", "1/3", "2/3", 0.6708], ["I", "6h", 0.5022, 0.0044, 0.25], ["I", "12k", 0.1824, 0.3648, 0.5896]]}}, "notes_on_the_results": {"notes": ["DFT reaches this structure both by itself and after a learned potential has taken the relaxation's first steps. No distortion of lower symmetry was looked for, except any that an order of spins or orbitals brings, so the crystal may be unstable against one.", "Through its 6 I, Cr shares a face with 1 Cr. That count leaves out Cs.", "Another structure of this formula, a measured one (COD 1530276) in space group R-3c, lies 17 meV per atom above the crystal.", "Occupations of the d shells' natural orbitals, out of 1 for each spin, with U = 1 eV on Cr: Cr, majority 0.99 × 3, 0.52 × 2 and minority 0.24 × 2, 0.07, 0.06 × 2.", "Its band edges weren't searched for again with spin–orbit coupling, so its gap with that may be too wide."]}, "run_times": {"relaxation_and_ground_state": ["Our DFT code, r²SCAN+U+rVV10 single point, 12 runs (spin-polarised): from 11 s (28 atoms, 18 k-points, light settings) to 63 s (56 atoms, 16 k-points, light settings) on 16 vCPUs (AMD EPYC), summing to 6.0 min.", "Our DFT code, r²SCAN+U+rVV10 relaxation, 5 runs (spin-polarised): from 38 s (28 atoms, 50 k-points, 2 steps) to 2.9 min (56 atoms, 36 k-points, 3 steps) on 16 vCPUs (AMD EPYC), summing to 5.8 min.", "Our DFT code, r²SCAN+U+rVV10 single point with band energies, 3 runs (56 atoms, spin-polarised): from 77 s (4 k-points, bands at 9 k-points) to 4.6 min (36 k-points, bands at 34 k-points) on 16 vCPUs (AMD EPYC), summing to 9.7 min.", "Our DFT code, r²SCAN+U+rVV10+SOC single point with band energies (56 atoms, 4 k-points, bands at 9 k-points): 5.3 min on 16 vCPUs (AMD EPYC).", "Together these used 7.1 vCPU-hours."]}}